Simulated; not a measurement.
{"formula": "Zn2Cr3O8", "space_group": "P-1", "property": "magnetic ordering temperature, exchange couplings and magnons", "method": {"name": "r²SCAN+U (U = 1 eV on Cr) fit to collinear orders' energies, with a classical Monte Carlo", "program": "The DFT code and UppASD 6.0.2", "known_error": "On oxides and fluorides with a U it was mostly too low, and came within a quarter of the measured ordering temperature for 7 of 9 in our first test but only 1 of 11 in a second, where it gave 0.1 to 2 times the measured one, and it was far too high for a ferromagnetic iodide."}, "notes": ["The couplings are from the energies of collinear orders, with the relaxed crystal held. 27 runs were made, in cells of up to 26 atoms. The k-meshes have 72 to 150 points.", "The Curie–Weiss temperature is much rougher than an ordering temperature, and can have the wrong sign where couplings compete.", "A coupling's neighbours are the number of such pairs that an atom of its first site has, on average.", "With the same couplings, quantum spins S would have mean-field and Curie–Weiss temperatures (S + 1)/S times as large as these classical ones.", "With a U the couplings and magnons may still be too strong. Classical spins order too low, which can hide that in the temperature.", "An element's sites are numbered as they come in the structure.", "The remaining notes are on the crystal's structure and ground state.", "r²SCAN+U can choose the wrong magnetic order, or give one to a crystal that really has none.", "With a U, an order of the d orbitals can distort a crystal far more than it really does."], "values": {"curie_temperature_K": 167, "mean_field_temperature_K": 280, "curie_weiss_temperature_K": 280, "model_keeps_the_order": true, "magnon_bandwidth_meV": 116, "spin_wave_stiffness_meV_Å2": 91, "exchange_stiffness_pJ_per_m": 1.6, "mean_spins_with_what_they_induce_μB": {"Cr1": 2.0, "Cr2": 2.0}, "chief_couplings": [{"pair": "Cr2–Cr2", "distance_Å": 2.78, "neighbours": 1, "J_meV": 18.9}, {"pair": "Cr2–Cr2", "distance_Å": 3.05, "neighbours": 1, "J_meV": 3.5}, {"pair": "Cr2–Cr2", "distance_Å": 4.98, "neighbours": 2, "J_meV": 6.2}, {"pair": "Cr2–Cr2", "distance_Å": 5.08, "neighbours": 1, "J_meV": 1.1}, {"pair": "Cr2–Cr2", "distance_Å": 5.08, "neighbours": 1, "J_meV": 0.7}, {"pair": "Cr2–Cr2", "distance_Å": 5.58, "neighbours": 1, "J_meV": 2.4}, {"pair": "Cr2–Cr2", "distance_Å": 5.77, "neighbours": 1, "J_meV": -1.4}, {"pair": "Cr1–Cr2", "distance_Å": 2.88, "neighbours": 2, "J_meV": 13.3}, {"pair": "Cr1–Cr2", "distance_Å": 2.95, "neighbours": 2, "J_meV": 18.3}, {"pair": "Cr1–Cr2", "distance_Å": 4.92, "neighbours": 2, "J_meV": 1.5}, {"pair": "Cr1–Cr2", "distance_Å": 5.02, "neighbours": 2, "J_meV": 2.1}, {"pair": "Cr1–Cr2", "distance_Å": 5.02, "neighbours": 2, "J_meV": 0.4}]}, "structure": {"cell": {"a": 4.978, "b": 5.828, "c": 5.841, "alpha": 60.27, "beta": 71.6, "gamma": 89.42}, "sites": [["Zn", "2i", 0.1471, 0.6863, 0.6256], ["Cr", "1a", 0, 0, 0], ["Cr", "2i", 0.4874, 0.2597, 0.0039], ["O", "2i", 0.2451, 0.8626, 0.8047], ["O", "2i", 0.2544, 0.8916, 0.2193], ["O", "2i", 0.2638, 0.335, 0.7864], ["O", "2i", 0.2831, 0.3824, 0.2215]], "relaxed_in": "r²SCAN+U (U = 1 eV on Cr)", "starting_structure": "a calculated one from the Alexandria database"}, "ground_state": {"method": "r²SCAN+U", "program": "dft", "energy_above_hull_meV_per_atom": 81, "magnetic_order": "ferromagnetic"}, "notes_on_the_results": {"notes": ["They are fitted to E = −Σ J e·e over pairs of unit vectors, so a positive J favours parallel spins. There are 16 couplings, out to 5.8 Å, which take in those of longer bonds. Of the couplings, 4 are too small to tell from none, and taken as none. The fit misses the energies by 0.36 meV per spin, where those energies span 58 meV per spin.", "All of one atom's couplings add up to: Cr1 +71.1, Cr2 +73.2 meV.", "In the model this order is stable against every small turn, so no spiral, canting or other order lies lower.", "The magnons are from linear spin-wave theory without anisotropy. Their stiffness is the geometric mean of three principal values that run from 20 to 260 meV Å².", "The remaining notes are on the crystal's structure and ground state.", "The crystal's relaxation began in space group C2/m with 13 atoms in the primitive cell, and didn't keep that symmetry.", "Another structure of this formula, one from the Materials Project in space group P6_3mc, lies 10 meV per atom below the crystal.", "In our tests on oxides of tetravalent or pentavalent Cr, so narrow a gap in r²SCAN with a U was typically a quarter of HSE06's. So it may be several times too narrow, though the only one that we could set against measurement was too wide."]}, "run_times": {"this_property": ["r²SCAN+U single point, 27 runs (spin-polarised): from 10 s (26 atoms, 75 k-points) to 43 s (26 atoms, 80 k-points) on 16 vCPUs, summing to 11 min.", "UppASD, classical Heisenberg Monte Carlo temperature scan with the model's ground state and spin waves (3 spins and 18 couplings per cell, supercells of some thousands of spins): 17 s on 16 vCPUs (Intel Xeon).", "Together these used 3.1 vCPU-hours."]}}